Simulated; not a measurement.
{"formula": "WNiRh2", "space_group": "Pmmn", "property": "electric field gradients and quadrupole couplings", "method": {"name": "r²SCAN", "program": "our DFT code", "known_error": "In our tests on 74 crystals, 83 quadrupole couplings of various elements lay typically 10% from the measured ones, and within 25% four times in five, though small ones can be far off."}, "notes": ["The gradients are for atoms at rest. Vzz is the tensor's principal value of largest size. A coupling is the size of eQVzz/h, for the isotope's tabulated quadrupole moment Q (Stone, IAEA, INDC(NDS)-0833, 2021).", "Spin–orbit coupling is left out, which can move the gradients at and beside W. In our tests it moved some heavy elements' by next to nothing, and Bi's in Bi₂Se₃ by over half.", "The gradient at Ni is less sure than the known error says. In our repeats of gradients over 0.3 × 10²¹ V/m² that passed our other checks, our DFT code's and VASP's sizes differed by over a quarter at 17 of 48 sites of Ni and 12 of 44 of Ir, against 4% of all others.", "We haven't compared a gradient at W with measurement, so the known error doesn't cover it."], "caution": "Some of these results are doubtful; see the notes after them.", "values": {"sites": {"W": {"Vzz_1e21_V_per_m2": 5.96, "asymmetry": 0.32}, "Ni": {"Vzz_1e21_V_per_m2": -2.71, "asymmetry": 0.93, "Vzz_axis": "along c", "isotope": "61Ni", "quadrupole_coupling_size_MHz": 10.6, "highest_NQR_line_MHz": 6.03}, "Rh": {"Vzz_1e21_V_per_m2": -3.36, "asymmetry": 0.08}}}, "structure": {"origin_choice": 2, "cell": {"a": 4.248, "b": 5.41, "c": 4.64}, "sites": [["W", "2a", 0.25, 0.25, 0.1626], ["Ni", "2b", 0.25, 0.75, 0.166], ["Rh", "4e", 0.25, 0.0032, 0.6792]], "relaxed_in": "r²SCAN", "starting_structure": "a calculated one from the Alexandria database"}, "ground_state": {"method": "r²SCAN", "program": "our DFT code", "energy_above_hull_meV_per_atom": 0, "magnetic_order": "none"}, "notes_on_the_results": {"notes": ["By Löwdin's projections, Ni's d orbitals hold 8.80 electrons, and dxy + dx²−y² − (dxz + dyz)/2 − dz² is −0.10, with z along the axis of Vzz. These counts move charge from anions to cations, so they compare only between sites with like neighbours, and to about 0.03 electron. A positive imbalance makes Vzz more positive, but uneven p orbitals, which aren't counted, often outweigh it.", "At W and Rh, a coarser mesh of k-points may change the gradient by up to a quarter, or by 0.04 × 10²¹ V/m² where it is small.", "Where the asymmetry is near 1, Vzz's sign and axis say little."]}, "run_times": {"this_property": ["Our DFT code, r²SCAN single point with electric field gradients, 2 runs (8 atoms): 17 s (1,760 k-points) and 30 s (3,640 k-points) on 16 vCPUs (AMD EPYC).", "Our DFT code, r²SCAN single point (8 atoms, 864 k-points): 35 s on 4 vCPUs (AMD EPYC).", "Together these used 15 vCPU-minutes."]}}